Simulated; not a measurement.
{"formula": "MgMnV2O6", "space_group": "C2/c", "property": "orbital make-up of the electronic states", "method": {"name": "r²SCAN+U (U = 1.7 eV on Mn and 1 eV on V), with Löwdin's projections of the states", "program": "our DFT code", "known_error": "In our tests on eleven compounds of Cr to Ni, VASP's U, which acts on other orbitals than our DFT code's, gave the d states 1 to 9 points more of the valence edge, in one made the lowest empty state another band's, and moved the d states' centre up by up to 0.4 eV and the anion's p down by up to 0.6 in the five where those were compared, while another choice of orbitals often changes a share by 10 to 60% of itself."}, "notes": ["Our DFT code projects the states on free atoms' orbitals, made orthogonal by Löwdin's method, and our own script averages over energy, so counts and shares are approximate.", "A shell's centre is the mean energy of the middle 80% of its filled states, over all its element's atoms, and its marks are the means around their 10% and 90% points. Its count includes its share of the bonds, so a formally empty shell has one too.", "What a shell has below the lowest energy that is counted, as in the 2s bands of N, O and F, is left out, so its count can be short.", "Energies are from the valence-band top, and states are counted down to −12 eV. A shell may have gaps between its marks, so its centre is a mean and needn't be a level. Weight in a distant band can pull a mark far out, and the centre too.", "The U lowers the filled states of the shell that it acts on and raises the empty ones, so these figures depend on its size.", "The shares of the highest filled and the lowest empty state are means over any states that are degenerate with them. Those within 0.3 eV can differ, since a flatter band nearby can outweigh that state.", "The rest of the states lies in shells that aren't named, such as most elements' outer s, or in no orbital, as between the atoms. Most metals' empty p shells aren't projected on, so their neighbours' counts and shares take in part of that weight.", "The remaining notes are on the crystal's structure and ground state.", "In our tests on oxides, the gap in r²SCAN with a U missed measured ones by 0.5 eV on average, and was about as often too wide as too narrow.", "r²SCAN+U can choose the wrong magnetic order, or give one to a crystal that really has none."], "caution": "The crystal's structure or ground state is in some doubt; see the notes after the results.", "structure": {"cell": {"a": 9.797, "b": 8.998, "c": 5.291, "beta": 98.84}, "sites": [["Mg", "4e", 0, 0.2215, 0.25], ["Mn", "4e", 0, 0.591, 0.25], ["V", "8f", 0.1986, 0.0979, 0.7926], ["O", "8f", 0.1125, 0.2373, 0.6097], ["O", "8f", 0.1174, 0.4055, 0.1317], ["O", "8f", 0.1396, 0.0724, 0.1106]], "relaxed_in": "r²SCAN+U (U = 1.7 eV on Mn and 1 eV on V)", "starting_structure": "a calculated one from the Alexandria database"}, "values": {"filled_shells": {"Mn 3d": {"electrons_per_atom": 5.1, "centre_eV": -3.48, "lower_mark_eV": -6.1, "upper_mark_eV": -1.3}, "V 3d": {"electrons_per_atom": 3.0, "centre_eV": -4.12, "lower_mark_eV": -6.4, "upper_mark_eV": -0.4}, "O 2p": {"electrons_per_atom": 5.0, "centre_eV": -4.75, "lower_mark_eV": -6.4, "upper_mark_eV": -2.9}}, "shares_within_0.3_eV_of_the_valence_band_top_percent": {"V 3d": 58, "O 2p": 31, "Mn 3d": 8, "the rest": 3}, "shares_within_0.3_eV_of_the_conduction_band_bottom_percent": {"V 3d": 71, "O 2p": 22, "Mn 3d": 2, "the rest": 5}, "shares_of_the_highest_filled_state_percent": {"V 3d": 54, "O 2p": 34, "Mn 3d": 9, "the rest": 2}, "shares_of_the_lowest_empty_state_percent": {"V 3d": 74, "O 2p": 20, "Mn 3d": 3, "the rest": 4}, "other_spins_edge_below_the_valence_band_top_eV": 2.69, "other_spins_edge_above_the_conduction_band_bottom_eV": 0.92, "top_and_bottom_have_opposite_spins": false}, "ground_state": {"method": "r²SCAN+U", "program": "our DFT code", "energy_above_hull_meV_per_atom": 67, "magnetic_order": "ferromagnetic"}, "notes_on_the_results": {"notes": ["The remaining notes are on the crystal's structure and ground state.", "Another structure of this formula, one from the Materials Project in space group Cm, lies 12 meV per atom below the crystal.", "The electrons with a U may settle in several states, and this is the lowest that a search found in this cell."]}, "run_times": {"this_property": ["Our DFT code, r²SCAN+U single point with density of states (20 atoms, 150 k-points, 891-point k-mesh for the density of states, spin-polarised): 92 s on 16 vCPUs (AMD EPYC)."]}}